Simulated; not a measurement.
{"formula": "Ge3TeSe2", "space_group": "P2_1/m", "property": "Seebeck coefficient against doping and temperature", "of": {"carriers": "holes"}, "method": {"name": "Boltzmann equation at a constant relaxation time, on HSE06's bands with spin–orbit coupling, as our own script fitted them to its levels and r²SCAN's", "program": "The DFT code and BoltzTraP2 26.3.1", "known_error": "In our tests on 16 doped crystals with gaps under 1 eV in r²SCAN, it missed 66 measured coefficients by 20 μV/K in the median, and nine in ten by under 70. Our checks add no k-points between the lines that a note describes, so a value can occasionally be off by several times what they show, above all where many bands cross near an edge, as in a supercell."}, "notes": ["The undoped values hang on the gap, and the coefficient above all on the assumption that electrons and holes have the same relaxation time. At 300 K they hold only for a perfect crystal, since a real one's defects can outnumber so few carriers.", "Each mass is that of one parabolic band with as many holes and the same conductivity or Seebeck coefficient. Those are of the holes alone, and count the undoped crystal's own among them.", "While one sign of carrier conducts, the coefficient depends on how the relaxation time changes with energy, and not on its length. The second set of values has scattering in proportion to the density of states, which in doped crystals missed measurements by more, nearly always falling short, and sometimes had the wrong sign.", "The highest power factor is sought among the dopings of 10¹⁷ to 10²¹ per cm³ that give the coefficient the carriers' own sign, and leave the Fermi level within 0.5 eV of the gap.", "Doping only moves the Fermi level in the static crystal's bands, which is crude at 10²¹ per cm³. Phonon drag and polarons are left out, and whether the crystal can be so doped or so heated isn't calculated."], "caution": "Some of these results are doubtful; see the notes after them.", "values": {"net_doping_per_cm3": [1e+18, 1e+19, 1e+20, 1e+21], "seebeck_coefficient_microvolt_per_K": {"300 K": [479, 283, 99, null], "600 K": [95, 336, 154, 34], "900 K": [-131, 130, 185, 57]}, "seebeck_coefficient_with_scattering_by_density_of_states_microvolt_per_K": {"300 K": [454, 261, 94, null], "600 K": [-66, 313, 144, -25], "900 K": [-139, 79, 167, -18]}, "seebeck_coefficient_by_axis_microvolt_per_K": {"best conducting": {"300 K": [470, 273, 88, null], "600 K": [200, 327, 139, 32], "900 K": [-107, 165, 169, 54]}, "second": {"300 K": [501, 304, 114, null], "600 K": [76, 355, 171, 26], "900 K": [-79, 153, 202, 42]}, "third": {"300 K": [399, 201, null, null], "600 K": [-467, 169, null, 162], "900 K": [-427, -384, 194, 198]}}, "conductivity_over_relaxation_time_1e18_per_ohm_m_s": {"300 K": [0.044, 0.44, 4.2, null], "600 K": [0.09, 0.42, 4.1, 27], "900 K": [0.61, 0.66, 3.9, 27]}, "conductivity_over_relaxation_time_by_axis_1e18_per_ohm_m_s": {"best conducting": {"300 K": [0.082, 0.81, 7.2, null], "600 K": [0.13, 0.71, 6.5, 48], "900 K": [0.84, 0.96, 5.9, 47]}, "second": {"300 K": [0.047, 0.48, 5.3, null], "600 K": [0.12, 0.54, 5.6, 30], "900 K": [0.79, 0.91, 5.8, 30]}, "third": {"300 K": [0.003, 0.027, null, null], "600 K": [0.02, 0.018, null, 3.1], "900 K": [0.21, 0.11, 0.14, 3.9]}}, "undoped_seebeck_coefficient_microvolt_per_K": {"300 K": -406, "600 K": -213, "900 K": -162}, "undoped_seebeck_coefficient_with_scattering_by_density_of_states_microvolt_per_K": {"300 K": -628, "600 K": -290, "900 K": -160}, "undoped_seebeck_coefficient_by_axis_microvolt_per_K": {"best conducting": {"300 K": -496, "600 K": -233, "900 K": -138}, "second": {"300 K": -182, "600 K": -106, "900 K": -114}, "third": {"300 K": -791, "600 K": -490, "900 K": -424}}, "undoped_conductivity_over_relaxation_time_1e18_per_ohm_m_s": {"300 K": 0.00065, "600 K": 0.097, "900 K": 0.63}, "undoped_conductivity_over_relaxation_time_by_axis_1e18_per_ohm_m_s": {"best conducting": {"300 K": 0.00085, "600 K": 0.13, "900 K": 0.87}, "second": {"300 K": 0.00081, "600 K": 0.12, "900 K": 0.81}, "third": {"300 K": 0.00027, "600 K": 0.037, "900 K": 0.23}}, "undoped_carriers_of_each_sign_per_cm3": {"300 K": 3700000000000000.0, "600 K": 6.6e+17, "900 K": 5e+18}, "fermi_level_below_the_valence_band_top_eV": {"300 K": [-0.08, -0.02, 0.08, null], "600 K": [-0.2, -0.09, 0.06, 0.5], "900 K": [-0.23, -0.16, 0.03, 0.47]}, "conductivity_mass_in_electron_masses": {"300 K": [0.64, 0.64, 0.67, null], "600 K": [0.67, 0.67, 0.69, 1.0], "900 K": [0.7, 0.7, 0.72, 1.0]}, "seebeck_mass_in_electron_masses": {"300 K": [0.9, 0.89, 0.76, null], "600 K": [0.75, 0.75, 0.68, 0.58], "900 K": [0.67, 0.66, 0.63, 0.64]}, "highest_power_factor_over_relaxation_time_1e10_W_per_m_K2_s": {"300 K": 4.9, "600 K": 9.7, "900 K": 14}, "doping_at_that_power_factor_per_cm3": {"300 K": 4e+19, "600 K": 8e+19, "900 K": 1e+20}, "seebeck_coefficient_at_that_power_factor_microvolt_per_K": {"300 K": 160, "600 K": 169, "900 K": 162}, "gap_of_these_bands_eV": 0.42}, "structure": {"cell": {"a": 6.045, "b": 3.93, "c": 12.611, "beta": 96.72}, "sites": [["Ge", "2e", 0.1502, 0.25, 0.156], ["Ge", "2e", 0.2141, 0.25, 0.5104], ["Ge", "2e", 0.3569, 0.25, 0.838], ["Te", "2e", 0.5564, 0.25, 0.3721], ["Se", "2e", 0.7632, 0.25, 0.0467], ["Se", "2e", 0.9708, 0.25, 0.7276]], "relaxed_in": "r²SCAN+rVV10", "starting_structure": "a calculated one from the Alexandria database"}, "ground_state": {"method": "r²SCAN+rVV10", "program": "dft", "energy_above_hull_meV_per_atom": 76, "magnetic_order": "none"}, "notes_on_the_results": {"notes": ["The bands are r²SCAN's, corrected by a fit to HSE06's own levels at 38 k-points. Near the edges the fit misses a point that is left out of it by about 6 meV, on average.", "The bands have a gap of 0.42 eV, against a gap of 0.24 eV in r²SCAN with spin–orbit coupling. HSE06 was made self-consistent on a thin k-mesh, which can widen a narrow gap by about 0.05 eV.", "The sums count the calculated bands' states within 1.2 eV of the band edges, with BoltzTraP2's limit on the Fermi function's argument (fd._FD_XMAX) set to 60. For the second set, our script finds the mean squared velocity at each energy in bins of 0.005 meV, on up to eight randomly shifted k-meshes.", "BoltzTraP2 interpolated the bands from 2,396 k-points that symmetry leaves distinct, and misses further points near the edges by about 1 meV. The crystal's lattice planes lie up to 12.5 Å apart, so each k-point near a band edge was put on a line of 16 across the zone, at right angles to those planes. As a check, the sums were repeated with lines of half as many, and with a Fourier series that is smoother from one line to the next, each time with other random shifts. That changes the given tables of Seebeck coefficients and conductivities by 1% or less, with a coefficient's size taken as at least 86 μV/K and at most 500. The values along an axis are null wherever it conducts under 2% as well as the best, since the fit's errors of a few meV can exceed the bands' own dispersion along it.", "The undoped crystal's own electrons and holes change the coefficient by 10 μV/K or more up to 10¹⁹ per cm³ at 600 K and up to 10¹⁹ at 900 K, and the second set's often at heavier doping and lower temperature too. Those values, of which some even have their sign reversed, hang on the gap, and on giving electrons and holes the same relaxation time.", "A Seebeck coefficient is also null where the Fermi level would lie over 0.5 eV beyond the gap, which wasn't calculated.", "The values without an axis are for grains of all orientations side by side. In so low a symmetry the axes are the conductivity's principal ones, which are found anew at each doping and temperature. It can conduct under 5% as well along the third as it does at best, so the coefficient there is of little use, and a few carriers of the other sign can set it.", "The remaining notes are on the crystal's structure and ground state.", "The crystal's relaxation moved far from the starting structure.", "Another structure of this formula, one from OQMD in space group P3m1, lies 21 meV per atom below the crystal.", "In r²SCAN+rVV10, a gap as narrow as this crystal's is often half the real one, or less."]}, "run_times": {"this_property": ["r²SCAN single point, 2 runs (12 atoms): 12 s (36 k-points) and 26 s (140 k-points) on 4 vCPUs (AMD EPYC).", "r²SCAN single point with band energies (12 atoms, 80 k-points, bands at 148 k-points): 14 s on 16 vCPUs (AMD EPYC).", "r²SCAN single point with band energies, 2 runs (12 atoms, 80 k-points): 22 s (bands at 10 k-points) and 27 s (bands at 21 k-points) on 4 vCPUs (AMD EPYC).", "r²SCAN+SOC single point with band energies, 11 runs (12 atoms, 70 k-points): from 16 s (bands at 15 k-points) to 58 s (bands at 65 k-points) on 16 vCPUs, summing to 6.5 min.", "Gaussian-process model of a hybrid's correction to the bands, 3 runs: 2 s each on 4 vCPUs (AMD EPYC), summing to 6 s.", "HSE06+SOC single point with band energies, 4 runs (12 atoms, 18 k-points, light settings): from 77 s to 2.5 min (both of those: bands at 6 k-points) on 32 vCPUs (Intel Xeon), summing to 7.0 min.", "r²SCAN+SOC single point with band energies, 22 runs (12 atoms, 70 k-points): from 35 s to 2.5 min (both of those: bands at 85 k-points) on 16 vCPUs (Intel Xeon), summing to 31 min.", "BoltzTraP2, band interpolation and Boltzmann transport (12 atoms, 8 bands, 2,396 irreducible k-points): 81 s on 16 vCPUs (AMD EPYC).", "BoltzTraP2, band interpolation and Boltzmann transport, 2 runs (12 atoms, 8 bands): 76 s (2,396 irreducible k-points) and 82 s (1,368 irreducible k-points) on 4 vCPUs (AMD EPYC).", "Together these used 14 vCPU-hours."]}}